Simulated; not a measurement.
{"formula": "Y2ZnTiO6", "space_group": "R3", "property": "lattice thermal conductivity", "of": {"temperature_K": 300}, "method": {"name": "the phonons' Boltzmann equation with three-phonon, four-phonon and isotope scattering, and wave-like tunnelling between branches, on forces from r²SCAN", "program": "The DFT code, phono3py 4.13 and FourPhonon 1.3, with our own scripts for the force constants", "known_error": "In our test of r²SCAN near 300 K on 44 crystals that are bonded in three dimensions, it lay typically 13% above single crystals' measured values and 50% above polycrystals', and one in ten was off by a factor of 2."}, "notes": ["The crystal is taken as perfectly ordered, and any mixing of its elements on one kind of site, as in a solid solution, would usually lower the conductivity, and greatly if their masses differ widely.", "The conductivity is a mean over directions, for the perfect lattice as it is at 0 K, whether or not that survives to this temperature.", "The force constants were fitted to the forces in 142 randomly displaced supercells, with Born charges found by perturbation theory with r²SCAN.", "The strongest bonds set the cubic forces' share, which says little of a loosely held atom.", "The carriers' medians are weighted by the heat that each mode carries, and that of the free path needn't be the product of the other two. These medians follow whichever modes still carry the heat, so more scattering can raise them.", "Branches are counted from the lowest at each wavevector.", "The phonons' mesh has 1,089 wavevectors, and a listed mode's share of the heat is that of all its equivalent wavevectors together. The modes nearest Γ also stand for the longer waves that the mesh misses, so their shares, and those of the lowest frequencies, depend on the mesh.", "Tunnelling between branches is in the conductivity, and is left out of the shares of the heat and of the medians.", "An element's sites are numbered in the order in which the structure lists them.", "Wavevectors q are in the reciprocal axes of the conventional cell.", "The remaining notes are on the crystal's structure and ground state.", "In a wide-gap oxide of Ti, V, Nb, Ta, Mo or W, the gap in r²SCAN is typically 0 to 15% below the measured edge of absorption, by our tests."], "structure": {"cell": {"a": 5.457, "c": 13.905}, "sites": [["Y", "3a", 0, 0, 0], ["Y", "3a", 0, 0, 0.5003], ["Zn", "3a", 0, 0, 0.2301], ["Ti", "3a", 0, 0, 0.7218], ["O", "9b", 0.0012, 0.3974, 0.4528], ["O", "9b", 0.0718, 0.7078, 0.2906]], "relaxed_in": "r²SCAN", "starting_structure": "a calculated one from the Alexandria database"}, "values": {"conductivity_W_per_m_K": 5.1, "conductivity_by_axis_W_per_m_K": {"a": 5.3, "b": 5.3, "c": 4.6}, "isotopically_pure_conductivity_W_per_m_K": 5.1, "conductivity_in_100_nm_grains_W_per_m_K": 3.5, "conductivity_by_axis_within_one_100_nm_grain_W_per_m_K": {"a": 3.7, "b": 3.7, "c": 3.1}, "frequency_below_which_heat_is_carried_in_100_nm_grains_cm-1": {"50%": 77, "90%": 181}, "percent_of_heat_by_the_lowest_three_branches_in_100_nm_grains": 75, "lattice_thermal_diffusivity_mm2_per_s": 1.9, "isochoric_heat_capacity_MJ_per_m3_K": 2.73, "heat_carriers": {"median_free_path_nm": 41, "median_speed_km_per_s": 3.2, "median_lifetime_ps": 11, "percent_of_heat_capacity_that_carries_half_the_heat": 0.56}, "frequency_below_which_heat_is_carried_cm-1": {"50%": 62, "90%": 148}, "percent_of_heat_by_frequency_cm-1": {"0 to 25": 10, "25 to 50": 31, "50 to 75": 21, "75 to 100": 17, "100 to 125": 6, "125 to 150": 5, "150 to 175": 3, "175 to 200": 2, "200 to 225": 0, "225 to 250": 1, "over 250": 4}, "percent_of_heat_by_branch": {"1": 21, "2": 37, "3": 25, "4": 3, "5": 3, "6": 3, "7 to 30": 9}, "modes_that_carry_the_most_heat": [{"branch": 3, "at": "q = (1/11, 0, 0)", "equivalent_wavevectors": 6, "frequency_cm-1": 46, "speed_km_per_s": 7.0, "lifetime_ps": 20, "percent_of_heat": 6.3}, {"branch": 2, "at": "q = (1/11, 0, 0)", "equivalent_wavevectors": 6, "frequency_cm-1": 23, "speed_km_per_s": 3.5, "lifetime_ps": 64, "percent_of_heat": 5.0}, {"branch": 1, "at": "q = (1/11, 0, 0)", "equivalent_wavevectors": 6, "frequency_cm-1": 20, "speed_km_per_s": 3.3, "lifetime_ps": 55, "percent_of_heat": 3.8}, {"branch": 2, "at": "q = (0, 1/11, 1/3)", "equivalent_wavevectors": 6, "frequency_cm-1": 37, "speed_km_per_s": 3.6, "lifetime_ps": 38, "percent_of_heat": 3.3}, {"branch": 3, "at": "q = (0, 0, 1/3)", "equivalent_wavevectors": 2, "frequency_cm-1": 47, "speed_km_per_s": 5.6, "lifetime_ps": 31, "percent_of_heat": 3.1}, {"branch": 2, "at": "q = (1/11, 0, 1/3)", "equivalent_wavevectors": 6, "frequency_cm-1": 36, "speed_km_per_s": 3.4, "lifetime_ps": 40, "percent_of_heat": 3.1}, {"branch": 3, "at": "q = (1/11, 0, 1/3)", "equivalent_wavevectors": 6, "frequency_cm-1": 65, "speed_km_per_s": 6.2, "lifetime_ps": 11, "percent_of_heat": 3.0}, {"branch": 2, "at": "q = (1/11, 1/11, 0)", "equivalent_wavevectors": 6, "frequency_cm-1": 41, "speed_km_per_s": 3.5, "lifetime_ps": 43, "percent_of_heat": 2.9}], "heat_capacity_weighted_anharmonic_linewidth_percent_of_frequency": 2.8, "cubic_forces_at_classical_thermal_displacements_percent_of_harmonic": 16, "four_phonon_percent_of_heat_carrying_phonons_scattering": 7, "tunnelling_percent_of_conductivity": 9}, "ground_state": {"method": "r²SCAN", "program": "dft", "energy_above_hull_meV_per_atom": 67, "magnetic_order": "none"}, "notes_on_the_results": {"notes": ["The conductivity would be 7% higher without four-phonon scattering, and unchanged in the relaxation-time approximation.", "Our own correction for the longest sound waves, which phono3py's mesh samples poorly, gives 14% of the conductivity.", "The grains' walls are taken to scatter every phonon. The conductivity in grains includes 0.45 W/(m K) of tunnelling, which was calculated again with the walls' scattering added to the modes' widths. The values by axis within one grain include tunnelling.", "Tunnelling isn't calculated again for the mean values without four-phonon scattering and with one isotope of each element, but is held at 0.45 W/(m K).", "By the fitted force constants, the lowest optical mode at Γ is 143 cm⁻¹, moving the atoms mostly along c, with 59% of its kinetic energy on Zn, 27% on Y (22% on Y2) and 10% on O; and the lowest mode of the waves that double the cell, at q = (1/2, 0, 1/2), is 81 cm⁻¹, with 51% of its kinetic energy on Y (36% on Y2 and 15% on Y1), 28% on O (19% on O1) and 12% on Zn. A mode can be low because its atoms are heavy, so these shares needn't show which atom is held most loosely.", "A separate calculation of its harmonic spectrum, by frozen waves, found no imaginary mode at its own wavevectors."]}, "run_times": {"this_property": ["Drawing of randomly displaced supercells: 2 s on 4 vCPUs (AMD EPYC).", "r²SCAN single point, 144 runs: from 13 s (30 atoms, 12 k-points) to 51 s (50 atoms, 9 k-points) on 4 vCPUs (Intel Xeon), summing to 72 min.", "r²SCAN single point, 2 runs (50 atoms, 12 k-points): 17 to 20 s each on 16 vCPUs (Intel Xeon).", "r²SCAN DFPT permittivity and Born charges with their ground state (10 atoms, 98 k-points, further k-points of its own for the field's response): 10 s on 16 vCPUs (Intel Xeon).", "phono3py and FourPhonon, phonon Boltzmann transport with three-phonon scattering and randomly sampled four-phonon processes, after a fit of force constants to given forces (10 atoms, 1,089 three-phonon q-points): 5.3 min on 16 vCPUs (AMD EPYC).", "Together these used 6.4 vCPU-hours."]}}